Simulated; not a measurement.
{"formula": "Rb2Mg2InCl7", "space_group": "I4/mmm", "property": "band gap", "method": {"name": "HSE06, without phonons or spin–orbit coupling, but for the values that name the coupling", "program": "dft"}, "notes": ["Coordinates of k are in the reciprocal axes of the conventional cell."], "structure": {"cell": {"a": 4.949, "c": 25.885}, "sites": [["Rb", "4e", 0, 0, 0.1822], ["Mg", "4e", 0, 0, 0.4029], ["In", "2a", 0, 0, 0], ["Cl", "2b", 0, 0, 0.5], ["Cl", "4e", 0, 0, 0.3074], ["Cl", "8g", 0, 0.5, 0.0938]], "relaxed_in": "r²SCAN+rVV10", "starting_structure": "a calculated one from the Alexandria database"}, "values": {"band_gap_eV": 5.01, "gap_type": "indirect", "valence_top_at": "zone-boundary point k = (0.5, 0, 0.5)", "conduction_bottom_at": "zone-boundary point k = (0, 0, 1)", "least_direct_gap_eV": 5.13, "least_direct_gap_at": "zone-boundary point k = (0.5, 0, 0.5)", "band_gap_with_spin_orbit_eV": 4.98}, "ground_state": {"method": "r²SCAN+rVV10", "program": "dft", "energy_above_hull_meV_per_atom": 25, "band_gap_eV": 4.45, "magnetic_order": "none"}, "notes_on_the_results": {"notes": ["The gap with spin–orbit coupling is HSE06's, less the 0.03 eV that the coupling takes from the gap in r²SCAN on this structure."], "on_the_method": {"known_error": "In our tests on ten ionic halides to which it gave 4 to 6 eV, HSE06 was 1.1 to 2.6 eV narrower than the measured band gap."}}, "run_times": {"this_property": ["HSE06 single point with band energies (12 atoms, 25 k-points, bands at 3 k-points): 7 s on 16 vCPUs (AMD EPYC).", "r²SCAN single point, 2 runs (12 atoms): 7 s (49 k-points) and 9 s (128 k-points) on 4 vCPUs (Intel Xeon).", "r²SCAN single point with band energies, 3 runs (12 atoms, 49 k-points): from 12 s (bands at 22 k-points) to 17 s (bands at 50 k-points) on 4 vCPUs (Intel Xeon), summing to 41 s.", "r²SCAN+SOC single point with band energies (12 atoms, 49 k-points, with a search for the band edges over many further k-points): 9 s on 16 vCPUs (Intel Xeon).", "Together these used 8.1 vCPU-minutes.", "Of these, the runs added for a study of the band edges with spin–orbit coupling (methods run: r²SCAN, r²SCAN+SOC) used 6.2 vCPU-minutes.", "A calculation may also rest on runs that weren't added for it."]}}